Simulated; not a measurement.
{"formula": "La8NSe4S3", "space_group": "R-3m", "property": "Bader charges", "method": {"name": "r²SCAN+rVV10, with Bader's analysis of the density", "program": "our DFT code", "known_error": "In our tests on over 100 crystals, our DFT code's and VASP's mean charges of an element differed by 0.01 e in the median, and by about 0.3 e at most, in perchlorates, where our DFT code's match a calculation with all the electrons."}, "notes": ["Sites are numbered by element in the order of the structure's list, and are given only where an element's atoms differ by 0.05 e or more.", "A Bader charge is not an oxidation state: in a salt it's usually smaller, and in an alloy it also counts how the atoms share the space.", "Our own script averages the atoms' charges, and gives any maximum of the density on a bond between two like atoms of a non-metal or metalloid to those atoms.", "Electrons between the atoms, as in an electride, count as an atom's unless the density has a maximum there."], "structure": {"cell": {"a": 8.313, "c": 20.709}, "sites": [["La", "6c", 0, 0, 0.2553], ["La", "18h", 0.1546, 0.8454, 0.0729], ["N", "3a", 0, 0, 0], ["Se", "3b", 0, 0, 0.5], ["Se", "9d", 0.5, 0, 0.5], ["S", "9e", 0.5, 0, 0]], "relaxed_in": "r²SCAN+rVV10", "starting_structure": "a calculated one from the Alexandria database"}, "values": {"mean_charges_e": {"La": 1.55, "N": -1.92, "Se": -1.44, "S": -1.58}, "charges_of_unlike_sites_e": {"Se1": -1.4, "Se2": -1.45}, "mean_basin_volumes_Å3": {"La": 22.8, "N": 18.5, "Se": 32.5, "S": 27.4}}, "ground_state": {"method": "r²SCAN+rVV10", "program": "our DFT code", "energy_above_hull_meV_per_atom": 22, "magnetic_order": "none"}, "run_times": {"this_property": ["Our DFT code, r²SCAN+rVV10 single point with Bader charges (16 atoms, 8×8×8 k-mesh): 30 s on 16 vCPUs (AMD EPYC)."]}}